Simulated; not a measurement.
{"subject": "Diffusion of one Ni adatom on Mo(110) under 1.5% of biaxial compression", "series": ["Adatoms on Mo(110) under 1.5% of biaxial compression, in which the adatom changes", "Ni adatoms on Mo(110), under strain, in which the biaxial strain changes"], "substrate": "The cell has Mo₆₄ and one adatom, in 10.73 × 10.73 Å at 109°, and is 22.2 Å high. It was cut from the bcc crystal (a = 3.143 Å in r²SCAN+rVV10), with close-packed rows along x, and its lowest 32 atoms are held. The clean slab was relaxed in each semilocal method, also from one random shake, which found nothing lower by over 0.02 eV. No other reconstruction was tried, whatever the real face does.", "method": {"r²SCAN+rVV10": "Plane-wave PAW in the DFT code, with a cutoff of 510 eV (the middle of a smooth one), 3 × 3 k-points centred on Γ, Gaussian smearing of 0.15 eV extrapolated to zero, and a dipole correction. Sites and saddles were run without spin, unless a test of each found a lower magnetic state. Each site and saddle is converged to 0.03 eV/Å on DFT's own forces, and each saddle's DFT curvature along its path is negative or nearly zero, unless a doubt says otherwise. Forces had an SCF tolerance of 1e-6 eV an atom, which is looser than the default. Each energy had the default, and the program's search for lower electronic states.", "PBEsol": "Converged in the same way at its own lattice constant (-0.4%), with a cutoff of 420 eV. Its points began at r²SCAN+rVV10's, and it had no search of its own for other sites or paths.", "RPBE": "Converged in the same way at its own lattice constant (+1.0%), with a cutoff of 420 eV. Its points began at r²SCAN+rVV10's, and it had no search of its own for other sites or paths.", "search": "The learned potential PET-OMat-S v1.0.0, corrected to this case's 10 r²SCAN+rVV10 points, proposed the structures. From 6 unlike places it found 1 site and traced 2 paths between sites, and 2 exchanges with one surface atom, of which DFT followed the lowest if it came within about 0.6 eV of the hops. Every energy here is DFT's, but which sites a saddle joins, and the stability of each point in other directions, rest on that corrected potential. An exchange that DFT didn't follow can still end far below the adatom's lowest site.", "left_out": "The energies have no zero-point or thermal part, and no spin–orbit coupling. The cell is neutral, and the surface has no defects but those named."}, "known_errors": ["No measurement on a strained, capped, alloyed or partly covered metal was compared. Against 87 measured barriers on flat faces, mostly of metals, r²SCAN+rVV10's median error is 26% (0.08 eV), more often too high than too low, which misses our mark of 20%. Between cases that share an adatom or a substrate and differ by over 0.1 eV, it has the right order in 169 of 186 pairs, with a mean error of 47% of the mean difference. The measurements have errors too, and those of different laboratories sometimes differ severalfold. On the 67 that all three have, the median errors are 25% in r²SCAN+rVV10, 26% in PBEsol and 19% in RPBE.", "Against 26 measured adsorption energies of metal atoms, nearly all on metals, r²SCAN+rVV10's median error is 26% (0.53 eV; always guessing the measured median gives 15%), and it binds too strongly in 21. That misses our mark of 10%.", "A harder search from other starts, begun on another potential, was made for 24 random cases of this sort. It changed none of 31 barriers by over 0.03 eV, and 2 more had a value in only one of the searches. Rearranged structures are only met by chance, and it met one over 0.1 eV below the usual search's lowest in 1 of those cases. In one its lowest site was 1.6 eV (20%) higher.", "In 15 random cases on flat metals, two more layers with a finer k-mesh and more vacuum changed barriers by a mean of 0.01 eV (2% of their mean size) and at most 0.03 eV, and adsorption energies by a mean of 0.04 eV (1% or less of their mean size) and at most 0.14 eV. In 1 case the larger cell gave no barrier. In one more the two cells' lowest sites were unlike structures, 2.8 eV apart.", "In 11 random cases on flat metals, a wider cell changed barriers by a mean of 0.01 eV (3% of their mean size) and at most 0.07 eV, and adsorption energies by a mean of 0.04 eV (1% of their mean size) and at most 0.11 eV. In one more the two cells' lowest sites were unlike structures, 1.1 eV apart."], "meanings": "An adsorption energy is from the clean slab and the free atom, and is negative where the atom binds. A barrier for hopping is the highest saddle on the lowest route that was found from the adatom's lowest site to a copy of it, less that site's energy. A structure counts as rearranged, and not as a site, if an atom of the slab has left its place, or if the adatom lies over 2 Å below where it would touch the slab from above (by covalent radii).", "energies_eV": {"barrier for hopping, in the easiest direction": {"r²SCAN+rVV10": 0.424, "PBEsol": 0.441, "RPBE": 0.382}, "adsorption energy": {"r²SCAN+rVV10": -4.49, "PBEsol": -5.213, "RPBE": -4.102}}, "agreement_between_methods": ["The barrier for hopping spans 0.059 eV among these 3 methods, or 14% of their mean size.", "The adsorption energy spans 1.111 eV among these 3 methods, or 24% of their mean size.", "They agree on the sign of each energy that more than one of them gives."], "rates_per_second": {"about": "At 25, 100, 250 and 400 °C, for crossing one copy of that saddle from the site that its barrier counts from, by transition-state theory with no tunnelling or recrossing. Every method takes r²SCAN+rVV10's prefactors, which treat the adatom alone, on a held slab, as a quantum harmonic oscillator. The prefactors haven't been checked against measurements, and an error of 0.1 eV in a barrier changes a rate 49-fold at 25 °C and 5.6-fold at 400 °C.", "hopping, in the easiest direction": {"prefactor": "1.6e12, 1.6e12, 1.6e12, 1.6e12 (from vibrations of 1.6, 3.9 and 6.7 THz at the site, and 3.7 and 6.9 THz across the saddle)", "r²SCAN+rVV10": "1.1e5, 2.9e6, 1.3e8, 1.0e9", "PBEsol": "5.5e4, 1.7e6, 8.8e7, 7.8e8", "RPBE": "5.5e5, 1.1e7, 3.3e8, 2.2e9", "fastest_over_slowest": "9.9, 6.3, 3.7, 2.8"}}, "routes_in_r²SCAN+rVV10": {"barrier for hopping, in the easiest direction": "Routes of this height span the whole plane. On the corrected potential one of them has 1 move, of 2.7 Å, and advances by (2.7, 0.0) Å."}, "sites_and_saddles_in_r²SCAN+rVV10": {"lowest site": {"place": "a long bridge (the lattice's own site)", "nearest_neighbours_A": "2 Mo at 2.38, 2 Mo at 2.77", "height_over_the_clean_slab's_outermost_atom_A": 1.77, "most_displaced_atom_of_the_slab": "Mo, by 0.06 Å", "adatom's_Bader_charge_e": -0.39, "adatom's_Hirshfeld_moment_muB": 0.0, "change_in_the_work_function_eV": -0.18, "atoms_around_the_adatom_A": "Ni 0.00 0.00 0.00; Mo 0.92 1.31 -1.76; Mo -0.93 -1.31 -1.76; Mo 1.76 -1.25 -1.73; Mo -1.77 1.25 -1.73; Mo 0.00 0.00 -3.94; Mo 3.57 1.27 -1.77; Mo -0.01 -3.79 -1.77; Mo 0.00 3.80 -1.77; Mo -3.58 -1.27 -1.77"}, "saddle of the hop": {"energy_over_the_lowest_site_eV": 0.424, "place": "a short bridge", "nearest_neighbours_A": "2 Mo at 2.33", "height_over_the_clean_slab's_outermost_atom_A": 1.84, "most_displaced_atom_of_the_slab": "Mo, by 0.08 Å", "adatom's_Bader_charge_e": -0.34, "adatom's_Hirshfeld_moment_muB": 0.0, "change_in_the_work_function_eV": -0.18, "adatom's_rough_share_of_the_motion_along_the_path": 0.97, "atoms_around_the_adatom_A": "Ni 0.00 0.00 0.00; Mo 0.47 -1.34 -1.85; Mo -0.47 1.34 -1.85; Mo -2.22 -1.25 -1.79; Mo 2.22 1.25 -1.79; Mo -3.13 1.27 -1.81; Mo 3.13 -1.27 -1.81"}}, "clean_surface": {"work_function_eV": {"r²SCAN+rVV10": 4.82, "PBEsol": 4.78, "RPBE": 4.5}, "top_layer's_d_band_centre_from_the_Fermi_level_eV": {"r²SCAN+rVV10": {"Mo": -0.24}}}, "free_atom": {"moment_muB": {"r²SCAN+rVV10": 2.0, "PBEsol": 2.0, "RPBE": 2.0}}, "run_times": ["r²SCAN+rVV10 relaxation of a bulk metal in the DFT code (1 atoms): 9 s on 8 vCPUs (AMD EPYC).", "r²SCAN+rVV10 relaxation of a clean slab (64 atoms): 350 s on 16 vCPUs (AMD EPYC).", "search for sites and paths on the learned potential PET-OMat-S v1.0.0 (65 atoms): 85 s on 8 vCPUs (AMD EPYC).", "r²SCAN+rVV10 single points that steer the search in the DFT code, 3 runs (65 atoms): 80 to 659 s each on 16 vCPUs (AMD EPYC 9755, Intel Xeon Platinum 8488C).", "search for sites and paths on the learned potential PET-OMat-S v1.0.0, corrected to the DFT points so far, 3 runs (65 atoms): 101 to 269 s each on 8 vCPUs (AMD EPYC, Intel Xeon).", "r²SCAN+rVV10 points that settle a minimum, and its search for lower states, in the DFT code (65 atoms): 539 s on 16 vCPUs (AMD EPYC).", "r²SCAN+rVV10 points that settle a saddle, and its search for lower states, in the DFT code (65 atoms): 1,197 s on 16 vCPUs (Intel Xeon).", "r²SCAN+rVV10 single point of a clean slab, with the search for lower states, in the DFT code (64 atoms): 706 s on 16 vCPUs (Intel Xeon).", "r²SCAN+rVV10 states of a free atom in the DFT code (1 atoms): 150 s on 8 vCPUs (AMD EPYC).", "r²SCAN+rVV10 single points for the adatom's vibrations in the DFT code, 2 runs (65 atoms): 334 to 514 s each on 16 vCPUs (Intel Xeon, Intel Xeon 6975P-C).", "PBEsol relaxation of a bulk metal in the DFT code (1 atoms): 7 s on 8 vCPUs (AMD EPYC).", "PBEsol relaxation of a clean slab, 2 runs (64 atoms): 42 to 291 s each on 16 vCPUs (AMD EPYC, Intel Xeon).", "PBEsol single point of a clean slab, with the search for lower states, in the DFT code (64 atoms): 286 s on 16 vCPUs (AMD EPYC).", "PBEsol states of a free atom in the DFT code (1 atoms): 58 s on 8 vCPUs (AMD EPYC).", "PBEsol points that settle a minimum, and its search for lower states, in the DFT code (65 atoms): 310 s on 16 vCPUs (Intel Xeon).", "PBEsol points that settle a saddle, and its search for lower states, in the DFT code (65 atoms): 528 s on 16 vCPUs (AMD EPYC).", "RPBE relaxation of a bulk metal in the DFT code (1 atoms): 7 s on 8 vCPUs (AMD EPYC).", "RPBE relaxation of a clean slab, 2 runs (64 atoms): 47 to 300 s each on 16 vCPUs (AMD EPYC, Intel Xeon).", "RPBE single point of a clean slab, with the search for lower states, in the DFT code (64 atoms): 349 s on 16 vCPUs (AMD EPYC).", "RPBE states of a free atom in the DFT code (1 atoms): 18 s on 8 vCPUs (AMD EPYC).", "RPBE points that settle a minimum, and its search for lower states, in the DFT code (65 atoms): 235 s on 16 vCPUs (AMD EPYC).", "RPBE points that settle a saddle, and its search for lower states, in the DFT code (65 atoms): 562 s on 16 vCPUs (Intel Xeon)."]}